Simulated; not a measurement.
{"series": "A free film of tetragonal (P4₂/nmc) ZrO2 with (101) faces, 5 layers of cations thick, at its crystal's own lattice, with both faces ended alike", "what_changes": "the ending", "about": "These values are gathered from the members' own records, and the series may have further members that aren't given here. A pair of members is compared in the methods that have both. The methods disagree on it if two put it in opposite orders, each by more than any stated margin, and it's otherwise too close to tell if one is within that margin. Signs are counted likewise. A percentage is null where the mean size is within the margin. Agreement between methods doesn't show that they're right.", "quantities": [{"quantity": "the film's gap, in eV", "methods_and_checks": [{"for": ["bare"], "about": "Single points, in VASP unless another code is named, on r²SCAN+rVV10 structures that the learned potential PET-MAD searched, at 0 K with static nuclei. One-shot HSE06 is HSE06's energy and levels on r²SCAN+rVV10's orbitals, without self-consistency. The crystals' ionisation energies in HSE06, one-shot or self-consistent, against 9 from photoemission on oxides and GaN: 7% off on average (our mark is 10%), and 3 are too large in size; the changes between them are 71% off (mark 50%), and 24 of 27 go the right way. This missed our marks. A search with twice the effort, from another seed, found a lower form, by over 0.02 J/m², in 0 of 40 bare films that keep their phase. The largest gain was 0.00 J/m², or 0% of their mean surface energy. The records give the forms so found, but a film with no such start may have missed as much. One-shot gaps are wider than self-consistent ones by 10% in TiO2, 32% in CeO2, and within 5% of them in our other compounds that had both."}, {"for": ["1 × (H2O taken up) on each face", "2 × (H2O taken up) on each face", "3 × (H2O taken up) on each face", "4 × (H2O taken up) on each face", "5 × (H2O taken up) on each face", "6 × (H2O taken up) on each face", "1 × (HF taken up) on each face", "4 × (HF taken up) on each face", "1 × (HCl taken up) on each face", "3 × (HCl taken up) on each face", "1 × (NH3 taken up) on each face", "3 × (NH3 taken up) on each face", "2 × (O replaced by NH) on each face", "4 × (O replaced by NH) on each face"], "about": "Single points, in VASP unless another code is named, on r²SCAN+rVV10 structures that the learned potential PET-MAD searched, at 0 K with static nuclei. One-shot HSE06 is HSE06's energy and levels on r²SCAN+rVV10's orbitals, without self-consistency. The crystals' ionisation energies in HSE06, one-shot or self-consistent, against 9 from photoemission on oxides and GaN: 7% off on average (our mark is 10%), and 3 are too large in size; the changes between them are 71% off (mark 50%), and 24 of 27 go the right way. This missed our marks. A search with twice the effort, from another seed, found a lower form, by over 0.02 J/m², in 3 of 34 films with an ending or moved ions that keep their phase. The largest gain was 0.09 J/m², or 8% of their mean surface energy. The records give the forms so found, but a film with no such start may have missed as much. With hydrogen on the faces, the levels depend on which of several nearly tied arrangements is lowest. In 33 of our first 94 watered films with several forms, those within 0.1 eV of each other differed by over 0.5 eV in the vacuum's step, and by up to 1.9 eV, or 30% of an ionisation energy. One-shot gaps are wider than self-consistent ones by 10% in TiO2, 32% in CeO2, and within 5% of them in our other compounds that had both."}, {"for": ["1 × (O replaced by 2 F) on each face", "2 × (O replaced by 2 F) on each face", "4 × (O replaced by 2 F) on each face", "1 × (O replaced by 2 Cl) on each face", "1 × (3 O replaced by 2 N) on each face", "1 × (O added as a peroxide) on each face", "4 × (O added as a peroxide) on each face"], "about": "Single points, in VASP unless another code is named, on r²SCAN+rVV10 structures that the learned potential PET-MAD searched, at 0 K with static nuclei. One-shot HSE06 is HSE06's energy and levels on r²SCAN+rVV10's orbitals, without self-consistency. The crystals' ionisation energies in HSE06, one-shot or self-consistent, against 9 from photoemission on oxides and GaN: 7% off on average (our mark is 10%), and 3 are too large in size; the changes between them are 71% off (mark 50%), and 24 of 27 go the right way. This missed our marks. A search with twice the effort, from another seed, found a lower form, by over 0.02 J/m², in 3 of 34 films with an ending or moved ions that keep their phase. The largest gain was 0.09 J/m², or 8% of their mean surface energy. The records give the forms so found, but a film with no such start may have missed as much. One-shot gaps are wider than self-consistent ones by 10% in TiO2, 32% in CeO2, and within 5% of them in our other compounds that had both."}], "members": [{"member": "bare", "r²SCAN+rVV10": 4.22, "one-shot HSE06": 5.45}, {"member": "1 × (H2O taken up) on each face", "r²SCAN+rVV10": 4.43, "one-shot HSE06": 5.7}, {"member": "2 × (H2O taken up) on each face", "r²SCAN+rVV10": 4.65, "one-shot HSE06": 5.95}, {"member": "3 × (H2O taken up) on each face", "r²SCAN+rVV10": 4.75, "one-shot HSE06": 5.98}, {"member": "4 × (H2O taken up) on each face", "r²SCAN+rVV10": 4.77, "one-shot HSE06": 5.72}, {"member": "5 × (H2O taken up) on each face", "note": "Some of its molecules are on no cation, and its levels depend on how those are turned, so they aren't compared."}, {"member": "6 × (H2O taken up) on each face", "note": "Some of its molecules are on no cation, and its levels depend on how those are turned, so they aren't compared."}, {"member": "1 × (HF taken up) on each face", "r²SCAN+rVV10": 4.54, "one-shot HSE06": 5.79}, {"member": "4 × (HF taken up) on each face", "r²SCAN+rVV10": 4.78, "one-shot HSE06": 6.01}, {"member": "1 × (HCl taken up) on each face", "r²SCAN+rVV10": 4.25, "one-shot HSE06": 5.43}, {"member": "3 × (HCl taken up) on each face", "r²SCAN+rVV10": 3.9, "one-shot HSE06": 5.02}, {"member": "1 × (NH3 taken up) on each face", "r²SCAN+rVV10": 4.32, "one-shot HSE06": 5.54}, {"member": "3 × (NH3 taken up) on each face", "r²SCAN+rVV10": 3.83, "one-shot HSE06": 4.49}, {"member": "1 × (O replaced by 2 F) on each face", "r²SCAN+rVV10": 4.56, "one-shot HSE06": 5.79}, {"member": "2 × (O replaced by 2 F) on each face", "r²SCAN+rVV10": 4.79, "one-shot HSE06": 6.01}, {"member": "4 × (O replaced by 2 F) on each face", "note": "It was cut through a plane of cations, which left at least one face grooved or stepped, with its outer plane only partly filled. Its layers here are equal groups of cations in order of their heights as cut, and one may span two planes. It lies on another cut of the crystal than the one that breaks the fewest bonds, on which it ended higher or left its phase. Like films may lie on either cut, and a difference between them can be mainly due to that. The bare film that its change counts from lies on another cut of the crystal, so that change includes rearranging the film from one cut to the other.", "r²SCAN+rVV10": 4.81, "one-shot HSE06": 6.05}, {"member": "1 × (O replaced by 2 Cl) on each face", "r²SCAN+rVV10": 3.91, "one-shot HSE06": 5.08}, {"member": "2 × (O replaced by NH) on each face", "r²SCAN+rVV10": 3.49, "one-shot HSE06": 4.55}, {"member": "4 × (O replaced by NH) on each face", "r²SCAN+rVV10": 3.98, "one-shot HSE06": 5.01}, {"member": "1 × (3 O replaced by 2 N) on each face", "note": "A film that we count as having left this phase is 0.01 J/m² lower in r²SCAN+rVV10.", "r²SCAN+rVV10": 3.69, "one-shot HSE06": 4.72}, {"member": "1 × (O added as a peroxide) on each face", "r²SCAN+rVV10": 3.26, "one-shot HSE06": 4.63}, {"member": "4 × (O added as a peroxide) on each face", "note": "A film that we count as having left this phase is 0.03 J/m² lower in r²SCAN+rVV10. A triplet of the film was tried, and didn't converge.", "r²SCAN+rVV10": 3.24, "one-shot HSE06": 4.68}], "agreement": {"margin": 0.05, "one-shot HSE06 against r²SCAN+rVV10": {"on_each_member's_sign": {"agree": 20, "disagree": 0}, "on_each_pair's_order": {"agree": 163, "disagree": 10, "too_close_to_tell": 17}, "mean_difference": 1.17, "mean_absolute_difference_as_percent_of_the_mean_size": 27.8, "mean_absolute_difference_in_changes_between_members_as_percent_of_their_mean_size": 28.9}}}, {"quantity": "the crystal's ionisation energy through the film's faces, as their mean, in eV", "methods_and_checks": [{"for": ["bare"], "about": "Single points, in VASP unless another code is named, on r²SCAN+rVV10 structures that the learned potential PET-MAD searched, at 0 K with static nuclei. One-shot HSE06 is HSE06's energy and levels on r²SCAN+rVV10's orbitals, without self-consistency. The crystals' ionisation energies in HSE06, one-shot or self-consistent, against 9 from photoemission on oxides and GaN: 7% off on average (our mark is 10%), and 3 are too large in size; the changes between them are 71% off (mark 50%), and 24 of 27 go the right way. This missed our marks. A search with twice the effort, from another seed, found a lower form, by over 0.02 J/m², in 0 of 40 bare films that keep their phase. The largest gain was 0.00 J/m², or 0% of their mean surface energy. The records give the forms so found, but a film with no such start may have missed as much. One-shot gaps are wider than self-consistent ones by 10% in TiO2, 32% in CeO2, and within 5% of them in our other compounds that had both."}, {"for": ["1 × (H2O taken up) on each face", "2 × (H2O taken up) on each face", "3 × (H2O taken up) on each face", "4 × (H2O taken up) on each face", "5 × (H2O taken up) on each face", "6 × (H2O taken up) on each face", "1 × (HF taken up) on each face", "4 × (HF taken up) on each face", "1 × (HCl taken up) on each face", "3 × (HCl taken up) on each face", "1 × (NH3 taken up) on each face", "3 × (NH3 taken up) on each face", "2 × (O replaced by NH) on each face", "4 × (O replaced by NH) on each face"], "about": "Single points, in VASP unless another code is named, on r²SCAN+rVV10 structures that the learned potential PET-MAD searched, at 0 K with static nuclei. One-shot HSE06 is HSE06's energy and levels on r²SCAN+rVV10's orbitals, without self-consistency. The crystals' ionisation energies in HSE06, one-shot or self-consistent, against 9 from photoemission on oxides and GaN: 7% off on average (our mark is 10%), and 3 are too large in size; the changes between them are 71% off (mark 50%), and 24 of 27 go the right way. This missed our marks. A search with twice the effort, from another seed, found a lower form, by over 0.02 J/m², in 3 of 34 films with an ending or moved ions that keep their phase. The largest gain was 0.09 J/m², or 8% of their mean surface energy. The records give the forms so found, but a film with no such start may have missed as much. With hydrogen on the faces, the levels depend on which of several nearly tied arrangements is lowest. In 33 of our first 94 watered films with several forms, those within 0.1 eV of each other differed by over 0.5 eV in the vacuum's step, and by up to 1.9 eV, or 30% of an ionisation energy. One-shot gaps are wider than self-consistent ones by 10% in TiO2, 32% in CeO2, and within 5% of them in our other compounds that had both."}, {"for": ["1 × (O replaced by 2 F) on each face", "2 × (O replaced by 2 F) on each face", "4 × (O replaced by 2 F) on each face", "1 × (O replaced by 2 Cl) on each face", "1 × (3 O replaced by 2 N) on each face", "1 × (O added as a peroxide) on each face", "4 × (O added as a peroxide) on each face"], "about": "Single points, in VASP unless another code is named, on r²SCAN+rVV10 structures that the learned potential PET-MAD searched, at 0 K with static nuclei. One-shot HSE06 is HSE06's energy and levels on r²SCAN+rVV10's orbitals, without self-consistency. The crystals' ionisation energies in HSE06, one-shot or self-consistent, against 9 from photoemission on oxides and GaN: 7% off on average (our mark is 10%), and 3 are too large in size; the changes between them are 71% off (mark 50%), and 24 of 27 go the right way. This missed our marks. A search with twice the effort, from another seed, found a lower form, by over 0.02 J/m², in 3 of 34 films with an ending or moved ions that keep their phase. The largest gain was 0.09 J/m², or 8% of their mean surface energy. The records give the forms so found, but a film with no such start may have missed as much. One-shot gaps are wider than self-consistent ones by 10% in TiO2, 32% in CeO2, and within 5% of them in our other compounds that had both."}], "members": [{"member": "bare", "r²SCAN+rVV10": 7.58, "one-shot HSE06": 8.3}, {"member": "1 × (H2O taken up) on each face", "r²SCAN+rVV10": 7.21, "one-shot HSE06": 7.92}, {"member": "2 × (H2O taken up) on each face", "r²SCAN+rVV10": 6.97, "one-shot HSE06": 7.69}, {"member": "3 × (H2O taken up) on each face", "r²SCAN+rVV10": 6.49, "one-shot HSE06": 7.21}, {"member": "4 × (H2O taken up) on each face", "r²SCAN+rVV10": 5.87, "one-shot HSE06": 6.59}, {"member": "5 × (H2O taken up) on each face", "note": "Some of its molecules are on no cation, and its levels depend on how those are turned, so they aren't compared."}, {"member": "6 × (H2O taken up) on each face", "note": "Some of its molecules are on no cation, and its levels depend on how those are turned, so they aren't compared."}, {"member": "1 × (HF taken up) on each face", "r²SCAN+rVV10": 7.83, "one-shot HSE06": 8.54}, {"member": "4 × (HF taken up) on each face", "r²SCAN+rVV10": 7.41, "one-shot HSE06": 8.13}, {"member": "1 × (HCl taken up) on each face", "r²SCAN+rVV10": 8.14, "one-shot HSE06": 8.86}, {"member": "3 × (HCl taken up) on each face", "r²SCAN+rVV10": 8.46, "one-shot HSE06": 9.18}, {"member": "1 × (NH3 taken up) on each face", "r²SCAN+rVV10": 6.14, "one-shot HSE06": 6.86}, {"member": "3 × (NH3 taken up) on each face", "r²SCAN+rVV10": 5.15, "one-shot HSE06": 5.86}, {"member": "1 × (O replaced by 2 F) on each face", "r²SCAN+rVV10": 8.37, "one-shot HSE06": 9.08}, {"member": "2 × (O replaced by 2 F) on each face", "r²SCAN+rVV10": 9.1, "one-shot HSE06": 9.82}, {"member": "4 × (O replaced by 2 F) on each face", "note": "It was cut through a plane of cations, which left at least one face grooved or stepped, with its outer plane only partly filled. Its layers here are equal groups of cations in order of their heights as cut, and one may span two planes. It lies on another cut of the crystal than the one that breaks the fewest bonds, on which it ended higher or left its phase. Like films may lie on either cut, and a difference between them can be mainly due to that. The bare film that its change counts from lies on another cut of the crystal, so that change includes rearranging the film from one cut to the other.", "r²SCAN+rVV10": 8.94, "one-shot HSE06": 9.66}, {"member": "1 × (O replaced by 2 Cl) on each face", "r²SCAN+rVV10": 8.69, "one-shot HSE06": 9.41}, {"member": "2 × (O replaced by NH) on each face", "r²SCAN+rVV10": 6.68, "one-shot HSE06": 7.4}, {"member": "4 × (O replaced by NH) on each face", "r²SCAN+rVV10": 5.96, "one-shot HSE06": 6.67}, {"member": "1 × (3 O replaced by 2 N) on each face", "note": "A film that we count as having left this phase is 0.01 J/m² lower in r²SCAN+rVV10.", "r²SCAN+rVV10": 7.11, "one-shot HSE06": 7.82}, {"member": "1 × (O added as a peroxide) on each face", "r²SCAN+rVV10": 8.19, "one-shot HSE06": 8.91}, {"member": "4 × (O added as a peroxide) on each face", "note": "A film that we count as having left this phase is 0.03 J/m² lower in r²SCAN+rVV10. A triplet of the film was tried, and didn't converge.", "r²SCAN+rVV10": 7.96, "one-shot HSE06": 8.68}], "agreement": {"margin": 0.05, "one-shot HSE06 against r²SCAN+rVV10": {"on_each_member's_sign": {"agree": 20, "disagree": 0}, "on_each_pair's_order": {"agree": 189, "disagree": 0, "too_close_to_tell": 1}, "mean_difference": 0.717, "mean_absolute_difference_as_percent_of_the_mean_size": 9.7, "mean_absolute_difference_in_changes_between_members_as_percent_of_their_mean_size": 0.3}}}, {"quantity": "the mean surface stress, in N/m", "methods_and_checks": [{"for": ["bare"], "about": "Single points, in VASP unless another code is named, on r²SCAN+rVV10 structures that the learned potential PET-MAD searched, at 0 K with static nuclei. One-shot HSE06 is HSE06's energy and levels on r²SCAN+rVV10's orbitals, without self-consistency. It hasn't been checked against measurements. A search with twice the effort, from another seed, found a lower form, by over 0.02 J/m², in 0 of 40 bare films that keep their phase. The largest gain was 0.00 J/m², or 0% of their mean surface energy. The records give the forms so found, but a film with no such start may have missed as much."}, {"for": ["1 × (H2O taken up) on each face", "2 × (H2O taken up) on each face", "3 × (H2O taken up) on each face", "4 × (H2O taken up) on each face", "5 × (H2O taken up) on each face", "6 × (H2O taken up) on each face", "1 × (HF taken up) on each face", "4 × (HF taken up) on each face", "1 × (HCl taken up) on each face", "3 × (HCl taken up) on each face", "1 × (NH3 taken up) on each face", "3 × (NH3 taken up) on each face", "1 × (O replaced by 2 F) on each face", "2 × (O replaced by 2 F) on each face", "4 × (O replaced by 2 F) on each face", "1 × (O replaced by 2 Cl) on each face", "2 × (O replaced by NH) on each face", "4 × (O replaced by NH) on each face", "1 × (3 O replaced by 2 N) on each face", "1 × (O added as a peroxide) on each face", "4 × (O added as a peroxide) on each face"], "about": "Single points, in VASP unless another code is named, on r²SCAN+rVV10 structures that the learned potential PET-MAD searched, at 0 K with static nuclei. One-shot HSE06 is HSE06's energy and levels on r²SCAN+rVV10's orbitals, without self-consistency. It hasn't been checked against measurements. A search with twice the effort, from another seed, found a lower form, by over 0.02 J/m², in 3 of 34 films with an ending or moved ions that keep their phase. The largest gain was 0.09 J/m², or 8% of their mean surface energy. The records give the forms so found, but a film with no such start may have missed as much."}], "members": [{"member": "bare", "r²SCAN+rVV10": 4.88}, {"member": "1 × (H2O taken up) on each face", "r²SCAN+rVV10": 2.7}, {"member": "2 × (H2O taken up) on each face", "r²SCAN+rVV10": 3.12}, {"member": "3 × (H2O taken up) on each face", "r²SCAN+rVV10": 1.2}, {"member": "4 × (H2O taken up) on each face", "r²SCAN+rVV10": -0.21}, {"member": "5 × (H2O taken up) on each face", "note": "Some of its molecules are on no cation, and its levels depend on how those are turned, so they aren't compared.", "r²SCAN+rVV10": -0.06}, {"member": "6 × (H2O taken up) on each face", "note": "Some of its molecules are on no cation, and its levels depend on how those are turned, so they aren't compared.", "r²SCAN+rVV10": 0.24}, {"member": "1 × (HF taken up) on each face", "r²SCAN+rVV10": 2.64}, {"member": "4 × (HF taken up) on each face", "r²SCAN+rVV10": -0.96}, {"member": "1 × (HCl taken up) on each face", "r²SCAN+rVV10": 3.24}, {"member": "3 × (HCl taken up) on each face", "r²SCAN+rVV10": 0.05}, {"member": "1 × (NH3 taken up) on each face", "r²SCAN+rVV10": 3.19}, {"member": "3 × (NH3 taken up) on each face", "r²SCAN+rVV10": -0.61}, {"member": "1 × (O replaced by 2 F) on each face", "r²SCAN+rVV10": 2.92}, {"member": "2 × (O replaced by 2 F) on each face", "r²SCAN+rVV10": 2.17}, {"member": "4 × (O replaced by 2 F) on each face", "note": "It was cut through a plane of cations, which left at least one face grooved or stepped, with its outer plane only partly filled. Its layers here are equal groups of cations in order of their heights as cut, and one may span two planes. It lies on another cut of the crystal than the one that breaks the fewest bonds, on which it ended higher or left its phase. Like films may lie on either cut, and a difference between them can be mainly due to that. The bare film that its change counts from lies on another cut of the crystal, so that change includes rearranging the film from one cut to the other.", "r²SCAN+rVV10": -0.96}, {"member": "1 × (O replaced by 2 Cl) on each face", "r²SCAN+rVV10": 2.08}, {"member": "2 × (O replaced by NH) on each face", "r²SCAN+rVV10": 4.91}, {"member": "4 × (O replaced by NH) on each face", "r²SCAN+rVV10": 1.96}, {"member": "1 × (3 O replaced by 2 N) on each face", "note": "A film that we count as having left this phase is 0.01 J/m² lower in r²SCAN+rVV10.", "r²SCAN+rVV10": 4.1}, {"member": "1 × (O added as a peroxide) on each face", "r²SCAN+rVV10": 3.07}, {"member": "4 × (O added as a peroxide) on each face", "note": "A film that we count as having left this phase is 0.03 J/m² lower in r²SCAN+rVV10. A triplet of the film was tried, and didn't converge.", "r²SCAN+rVV10": -1.33}]}, {"quantity": "the mean surface energy of its two faces, against free H2O at 0 K, in J/m²", "methods_and_checks": ["Single points, in VASP unless another code is named, on r²SCAN+rVV10 structures that the learned potential PET-MAD searched, at 0 K with static nuclei. One-shot HSE06 is HSE06's energy and levels on r²SCAN+rVV10's orbitals, without self-consistency. r²SCAN+rVV10's adsorption energies of water, with no vibrations, against 10 heats measured on oxides' powders: 39% off on average (our mark is 25%), and 10 are too large in size; the changes between them are 59% off (mark 50%), and 26 of 33 go the right way. This missed our marks. r²SCAN+rVV10's adsorption energies of water and ammonia, with no vibrations, against 6 from thermal desorption off single faces of TiO2 and MgO: 24% off on average (our mark is 25%), and 5 are too large in size; the changes between them are 40% off (mark 50%), and 6 of 6 go the right way. This met our marks. r²SCAN+rVV10's surface energies with water, against 7 measured on powders: 62% off on average (our mark is 25%), and 0 are too large in size; the changes between them are 92% off (mark 50%), and 13 of 17 go the right way. This missed our marks. A search with twice the effort, from another seed, found a lower form, by over 0.02 J/m², in 3 of 34 films with an ending or moved ions that keep their phase. The largest gain was 0.09 J/m², or 8% of their mean surface energy. The records give the forms so found, but a film with no such start may have missed as much."], "members": [{"member": "1 × (H2O taken up) on each face", "r²SCAN+rVV10": 0.856, "r²SCAN": 0.67, "PBEsol": 0.63, "LDA": 0.73, "one-shot HSE06": 0.618}, {"member": "2 × (H2O taken up) on each face", "r²SCAN+rVV10": 0.429, "r²SCAN": 0.276, "PBEsol": 0.296, "LDA": 0.316, "one-shot HSE06": 0.299}, {"member": "3 × (H2O taken up) on each face", "r²SCAN+rVV10": 0.05, "r²SCAN": -0.047, "PBEsol": -0.046, "LDA": -0.184, "one-shot HSE06": 0.027}, {"member": "4 × (H2O taken up) on each face", "r²SCAN+rVV10": -0.293, "r²SCAN": -0.323, "PBEsol": -0.337, "LDA": -0.65, "one-shot HSE06": -0.175}, {"member": "5 × (H2O taken up) on each face", "note": "Some of its molecules are on no cation, and its levels depend on how those are turned, so they aren't compared.", "r²SCAN+rVV10": -0.561, "r²SCAN": -0.552, "PBEsol": -0.599, "LDA": -1.026, "one-shot HSE06": -0.361}, {"member": "6 × (H2O taken up) on each face", "note": "Some of its molecules are on no cation, and its levels depend on how those are turned, so they aren't compared.", "r²SCAN+rVV10": -0.865, "r²SCAN": -0.818, "PBEsol": -0.905, "LDA": -1.442, "one-shot HSE06": -0.585}], "agreement": {"margin": 0.02, "all methods": {"on_each_member's_sign": {"agree": 5, "disagree": 1}, "on_each_pair's_order": {"agree": 15, "disagree": 0}}, "r²SCAN against r²SCAN+rVV10": {"on_each_member's_sign": {"agree": 5, "disagree": 1}, "on_each_pair's_order": {"agree": 15, "disagree": 0}, "mean_difference": -0.0683, "mean_absolute_difference_as_percent_of_the_mean_size": 17.1, "mean_absolute_difference_in_changes_between_members_as_percent_of_their_mean_size": 14.4}, "PBEsol against r²SCAN+rVV10": {"on_each_member's_sign": {"agree": 5, "disagree": 1}, "on_each_pair's_order": {"agree": 15, "disagree": 0}, "mean_difference": -0.0962, "mean_absolute_difference_as_percent_of_the_mean_size": 18.9, "mean_absolute_difference_in_changes_between_members_as_percent_of_their_mean_size": 10.7}, "LDA against r²SCAN+rVV10": {"on_each_member's_sign": {"agree": 5, "disagree": 1}, "on_each_pair's_order": {"agree": 15, "disagree": 0}, "mean_difference": -0.312, "mean_absolute_difference_as_percent_of_the_mean_size": 61.3, "mean_absolute_difference_in_changes_between_members_as_percent_of_their_mean_size": 29.0}, "one-shot HSE06 against r²SCAN+rVV10": {"on_each_member's_sign": {"agree": 6, "disagree": 0}, "on_each_pair's_order": {"agree": 15, "disagree": 0}, "mean_difference": 0.0345, "mean_absolute_difference_as_percent_of_the_mean_size": 32.4, "mean_absolute_difference_in_changes_between_members_as_percent_of_their_mean_size": 31.2}}}, {"quantity": "the film's energy over the compound's usual crystal, against free H2O at 0 K, in meV per cation", "methods_and_checks": ["Single points, in VASP unless another code is named, on r²SCAN+rVV10 structures that the learned potential PET-MAD searched, at 0 K with static nuclei. One-shot HSE06 is HSE06's energy and levels on r²SCAN+rVV10's orbitals, without self-consistency. r²SCAN+rVV10's adsorption energies of water, with no vibrations, against 10 heats measured on oxides' powders: 39% off on average (our mark is 25%), and 10 are too large in size; the changes between them are 59% off (mark 50%), and 26 of 33 go the right way. This missed our marks. r²SCAN+rVV10's adsorption energies of water and ammonia, with no vibrations, against 6 from thermal desorption off single faces of TiO2 and MgO: 24% off on average (our mark is 25%), and 5 are too large in size; the changes between them are 40% off (mark 50%), and 6 of 6 go the right way. This met our marks. r²SCAN+rVV10's surface energies with water, against 7 measured on powders: 62% off on average (our mark is 25%), and 0 are too large in size; the changes between them are 92% off (mark 50%), and 13 of 17 go the right way. This missed our marks. A search with twice the effort, from another seed, found a lower form, by over 0.02 J/m², in 3 of 34 films with an ending or moved ions that keep their phase. The largest gain was 0.09 J/m², or 8% of their mean surface energy. The records give the forms so found, but a film with no such start may have missed as much."], "members": [{"member": "1 × (H2O taken up) on each face", "r²SCAN+rVV10": 303.9, "r²SCAN": 269.8, "PBEsol": 257.3, "LDA": 262.0, "one-shot HSE06": 272.1}, {"member": "2 × (H2O taken up) on each face", "r²SCAN+rVV10": 182.6, "r²SCAN": 158.1, "PBEsol": 162.8, "LDA": 144.4, "one-shot HSE06": 181.4}, {"member": "3 × (H2O taken up) on each face", "r²SCAN+rVV10": 75.1, "r²SCAN": 66.5, "PBEsol": 65.7, "LDA": 2.4, "one-shot HSE06": 104.2}, {"member": "4 × (H2O taken up) on each face", "r²SCAN+rVV10": -22.4, "r²SCAN": -11.8, "PBEsol": -17.1, "LDA": -129.9, "one-shot HSE06": 46.9}, {"member": "5 × (H2O taken up) on each face", "note": "Some of its molecules are on no cation, and its levels depend on how those are turned, so they aren't compared.", "r²SCAN+rVV10": -98.4, "r²SCAN": -76.8, "PBEsol": -91.3, "LDA": -236.6, "one-shot HSE06": -5.9}, {"member": "6 × (H2O taken up) on each face", "note": "Some of its molecules are on no cation, and its levels depend on how those are turned, so they aren't compared.", "r²SCAN+rVV10": -184.7, "r²SCAN": -152.4, "PBEsol": -178.2, "LDA": -354.5, "one-shot HSE06": -69.5}], "agreement": {"margin": 3.0, "all methods": {"on_each_member's_sign": {"agree": 4, "disagree": 1, "too_close_to_tell": 1}, "on_each_pair's_order": {"agree": 15, "disagree": 0}}, "r²SCAN against r²SCAN+rVV10": {"on_each_member's_sign": {"agree": 6, "disagree": 0}, "on_each_pair's_order": {"agree": 15, "disagree": 0}, "mean_difference": -0.45, "mean_absolute_difference_as_percent_of_the_mean_size": 15.2, "mean_absolute_difference_in_changes_between_members_as_percent_of_their_mean_size": 14.5}, "PBEsol against r²SCAN+rVV10": {"on_each_member's_sign": {"agree": 6, "disagree": 0}, "on_each_pair's_order": {"agree": 15, "disagree": 0}, "mean_difference": -9.48, "mean_absolute_difference_as_percent_of_the_mean_size": 10.9, "mean_absolute_difference_in_changes_between_members_as_percent_of_their_mean_size": 10.7}, "LDA against r²SCAN+rVV10": {"on_each_member's_sign": {"agree": 5, "disagree": 0, "too_close_to_tell": 1}, "on_each_pair's_order": {"agree": 15, "disagree": 0}, "mean_difference": -94.7, "mean_absolute_difference_as_percent_of_the_mean_size": 65.5, "mean_absolute_difference_in_changes_between_members_as_percent_of_their_mean_size": 29.0}, "one-shot HSE06 against r²SCAN+rVV10": {"on_each_member's_sign": {"agree": 5, "disagree": 1}, "on_each_pair's_order": {"agree": 15, "disagree": 0}, "mean_difference": 45.5, "mean_absolute_difference_as_percent_of_the_mean_size": 39.1, "mean_absolute_difference_in_changes_between_members_as_percent_of_their_mean_size": 31.2}}}, {"quantity": "the energy of the change from the bare film, against free H2O at 0 K, in eV for each (H2O taken up)", "methods_and_checks": ["Single points, in VASP unless another code is named, on r²SCAN+rVV10 structures that the learned potential PET-MAD searched, at 0 K with static nuclei. One-shot HSE06 is HSE06's energy and levels on r²SCAN+rVV10's orbitals, without self-consistency. r²SCAN+rVV10's adsorption energies of water, with no vibrations, against 10 heats measured on oxides' powders: 39% off on average (our mark is 25%), and 10 are too large in size; the changes between them are 59% off (mark 50%), and 26 of 33 go the right way. This missed our marks. r²SCAN+rVV10's adsorption energies of water and ammonia, with no vibrations, against 6 from thermal desorption off single faces of TiO2 and MgO: 24% off on average (our mark is 25%), and 5 are too large in size; the changes between them are 40% off (mark 50%), and 6 of 6 go the right way. This met our marks. r²SCAN+rVV10's surface energies with water, against 7 measured on powders: 62% off on average (our mark is 25%), and 0 are too large in size; the changes between them are 92% off (mark 50%), and 13 of 17 go the right way. This missed our marks. A search with twice the effort, from another seed, found a lower form, by over 0.02 J/m², in 3 of 34 films with an ending or moved ions that keep their phase. The largest gain was 0.09 J/m², or 8% of their mean surface energy. The records give the forms so found, but a film with no such start may have missed as much."], "members": [{"member": "1 × (H2O taken up) on each face", "r²SCAN+rVV10": -1.716, "r²SCAN": -1.616, "PBEsol": -1.594, "LDA": -1.932, "one-shot HSE06": -1.537}, {"member": "2 × (H2O taken up) on each face", "r²SCAN+rVV10": -1.465, "r²SCAN": -1.366, "PBEsol": -1.27, "LDA": -1.554, "one-shot HSE06": -1.222}, {"member": "3 × (H2O taken up) on each face", "r²SCAN+rVV10": -1.335, "r²SCAN": -1.216, "PBEsol": -1.17, "LDA": -1.509, "one-shot HSE06": -1.072}, {"member": "4 × (H2O taken up) on each face", "r²SCAN+rVV10": -1.245, "r²SCAN": -1.108, "PBEsol": -1.084, "LDA": -1.463, "one-shot HSE06": -0.947}, {"member": "5 × (H2O taken up) on each face", "note": "Some of its molecules are on no cation, and its levels depend on how those are turned, so they aren't compared.", "r²SCAN+rVV10": -1.148, "r²SCAN": -1.016, "PBEsol": -1.016, "LDA": -1.384, "one-shot HSE06": -0.863}, {"member": "6 × (H2O taken up) on each face", "note": "Some of its molecules are on no cation, and its levels depend on how those are turned, so they aren't compared.", "r²SCAN+rVV10": -1.1, "r²SCAN": -0.973, "PBEsol": -0.992, "LDA": -1.349, "one-shot HSE06": -0.825}], "agreement": {"margin": 0.03, "all methods": {"on_each_member's_sign": {"agree": 6, "disagree": 0}, "on_each_pair's_order": {"agree": 14, "disagree": 0, "too_close_to_tell": 1}}, "r²SCAN against r²SCAN+rVV10": {"on_each_member's_sign": {"agree": 6, "disagree": 0}, "on_each_pair's_order": {"agree": 15, "disagree": 0}, "mean_difference": 0.119, "mean_absolute_difference_as_percent_of_the_mean_size": 8.9, "mean_absolute_difference_in_changes_between_members_as_percent_of_their_mean_size": 7.1}, "PBEsol against r²SCAN+rVV10": {"on_each_member's_sign": {"agree": 6, "disagree": 0}, "on_each_pair's_order": {"agree": 14, "disagree": 0, "too_close_to_tell": 1}, "mean_difference": 0.147, "mean_absolute_difference_as_percent_of_the_mean_size": 11.0, "mean_absolute_difference_in_changes_between_members_as_percent_of_their_mean_size": 14.4}, "LDA against r²SCAN+rVV10": {"on_each_member's_sign": {"agree": 6, "disagree": 0}, "on_each_pair's_order": {"agree": 15, "disagree": 0}, "mean_difference": -0.197, "mean_absolute_difference_as_percent_of_the_mean_size": 14.8, "mean_absolute_difference_in_changes_between_members_as_percent_of_their_mean_size": 24.0}, "one-shot HSE06 against r²SCAN+rVV10": {"on_each_member's_sign": {"agree": 6, "disagree": 0}, "on_each_pair's_order": {"agree": 15, "disagree": 0}, "mean_difference": 0.257, "mean_absolute_difference_as_percent_of_the_mean_size": 19.3, "mean_absolute_difference_in_changes_between_members_as_percent_of_their_mean_size": 17.8}}}, {"quantity": "the mean surface energy of its two faces, against free HF at 0 K, in J/m²", "methods_and_checks": ["Single points, in VASP unless another code is named, on r²SCAN+rVV10 structures that the learned potential PET-MAD searched, at 0 K with static nuclei. One-shot HSE06 is HSE06's energy and levels on r²SCAN+rVV10's orbitals, without self-consistency. It hasn't been checked against measurements. A search with twice the effort, from another seed, found a lower form, by over 0.02 J/m², in 3 of 34 films with an ending or moved ions that keep their phase. The largest gain was 0.09 J/m², or 8% of their mean surface energy. The records give the forms so found, but a film with no such start may have missed as much."], "members": [{"member": "1 × (HF taken up) on each face", "r²SCAN+rVV10": 0.636, "r²SCAN": 0.44, "PBEsol": 0.43, "LDA": 0.545, "one-shot HSE06": 0.393}, {"member": "4 × (HF taken up) on each face", "r²SCAN+rVV10": -0.934, "r²SCAN": -1.018, "PBEsol": -0.908, "LDA": -1.14, "one-shot HSE06": -0.874}], "agreement": {"margin": 0.02, "all methods": {"on_each_member's_sign": {"agree": 2, "disagree": 0}, "on_each_pair's_order": {"agree": 1, "disagree": 0}}, "r²SCAN against r²SCAN+rVV10": {"on_each_member's_sign": {"agree": 2, "disagree": 0}, "on_each_pair's_order": {"agree": 1, "disagree": 0}, "mean_difference": -0.14, "mean_absolute_difference_as_percent_of_the_mean_size": 17.8, "mean_absolute_difference_in_changes_between_members_as_percent_of_their_mean_size": 7.1}, "PBEsol against r²SCAN+rVV10": {"on_each_member's_sign": {"agree": 2, "disagree": 0}, "on_each_pair's_order": {"agree": 1, "disagree": 0}, "mean_difference": -0.09, "mean_absolute_difference_as_percent_of_the_mean_size": 14.8, "mean_absolute_difference_in_changes_between_members_as_percent_of_their_mean_size": 14.8}, "LDA against r²SCAN+rVV10": {"on_each_member's_sign": {"agree": 2, "disagree": 0}, "on_each_pair's_order": {"agree": 1, "disagree": 0}, "mean_difference": -0.148, "mean_absolute_difference_as_percent_of_the_mean_size": 18.9, "mean_absolute_difference_in_changes_between_members_as_percent_of_their_mean_size": 7.3}, "one-shot HSE06 against r²SCAN+rVV10": {"on_each_member's_sign": {"agree": 2, "disagree": 0}, "on_each_pair's_order": {"agree": 1, "disagree": 0}, "mean_difference": -0.0915, "mean_absolute_difference_as_percent_of_the_mean_size": 19.3, "mean_absolute_difference_in_changes_between_members_as_percent_of_their_mean_size": 19.3}}}, {"quantity": "the film's energy over the compound's usual crystal, against free HF at 0 K, in meV per cation", "methods_and_checks": ["Single points, in VASP unless another code is named, on r²SCAN+rVV10 structures that the learned potential PET-MAD searched, at 0 K with static nuclei. One-shot HSE06 is HSE06's energy and levels on r²SCAN+rVV10's orbitals, without self-consistency. It hasn't been checked against measurements. A search with twice the effort, from another seed, found a lower form, by over 0.02 J/m², in 3 of 34 films with an ending or moved ions that keep their phase. The largest gain was 0.09 J/m², or 8% of their mean surface energy. The records give the forms so found, but a film with no such start may have missed as much."], "members": [{"member": "1 × (HF taken up) on each face", "r²SCAN+rVV10": 241.5, "r²SCAN": 204.5, "PBEsol": 200.7, "LDA": 209.5, "one-shot HSE06": 208.2}, {"member": "4 × (HF taken up) on each face", "r²SCAN+rVV10": -204.2, "r²SCAN": -209.1, "PBEsol": -179.1, "LDA": -268.8, "one-shot HSE06": -151.5}], "agreement": {"margin": 3.0, "all methods": {"on_each_member's_sign": {"agree": 2, "disagree": 0}, "on_each_pair's_order": {"agree": 1, "disagree": 0}}, "r²SCAN against r²SCAN+rVV10": {"on_each_member's_sign": {"agree": 2, "disagree": 0}, "on_each_pair's_order": {"agree": 1, "disagree": 0}, "mean_difference": -21.0, "mean_absolute_difference_as_percent_of_the_mean_size": 9.4, "mean_absolute_difference_in_changes_between_members_as_percent_of_their_mean_size": 7.2}, "PBEsol against r²SCAN+rVV10": {"on_each_member's_sign": {"agree": 2, "disagree": 0}, "on_each_pair's_order": {"agree": 1, "disagree": 0}, "mean_difference": -7.85, "mean_absolute_difference_as_percent_of_the_mean_size": 14.8, "mean_absolute_difference_in_changes_between_members_as_percent_of_their_mean_size": 14.8}, "LDA against r²SCAN+rVV10": {"on_each_member's_sign": {"agree": 2, "disagree": 0}, "on_each_pair's_order": {"agree": 1, "disagree": 0}, "mean_difference": -48.3, "mean_absolute_difference_as_percent_of_the_mean_size": 21.7, "mean_absolute_difference_in_changes_between_members_as_percent_of_their_mean_size": 7.3}, "one-shot HSE06 against r²SCAN+rVV10": {"on_each_member's_sign": {"agree": 2, "disagree": 0}, "on_each_pair's_order": {"agree": 1, "disagree": 0}, "mean_difference": 9.7, "mean_absolute_difference_as_percent_of_the_mean_size": 19.3, "mean_absolute_difference_in_changes_between_members_as_percent_of_their_mean_size": 19.3}}}, {"quantity": "the energy of the change from the bare film, against free HF at 0 K, in eV for each (HF taken up)", "methods_and_checks": ["Single points, in VASP unless another code is named, on r²SCAN+rVV10 structures that the learned potential PET-MAD searched, at 0 K with static nuclei. One-shot HSE06 is HSE06's energy and levels on r²SCAN+rVV10's orbitals, without self-consistency. It hasn't been checked against measurements. A search with twice the effort, from another seed, found a lower form, by over 0.02 J/m², in 3 of 34 films with an ending or moved ions that keep their phase. The largest gain was 0.09 J/m², or 8% of their mean surface energy. The records give the forms so found, but a film with no such start may have missed as much."], "members": [{"member": "1 × (HF taken up) on each face", "r²SCAN+rVV10": -2.34, "r²SCAN": -2.268, "PBEsol": -2.16, "LDA": -2.456, "one-shot HSE06": -2.176}, {"member": "4 × (HF taken up) on each face", "r²SCAN+rVV10": -1.699, "r²SCAN": -1.601, "PBEsol": -1.49, "LDA": -1.81, "one-shot HSE06": -1.443}], "agreement": {"margin": 0.03, "all methods": {"on_each_member's_sign": {"agree": 2, "disagree": 0}, "on_each_pair's_order": {"agree": 1, "disagree": 0}}, "r²SCAN against r²SCAN+rVV10": {"on_each_member's_sign": {"agree": 2, "disagree": 0}, "on_each_pair's_order": {"agree": 1, "disagree": 0}, "mean_difference": 0.085, "mean_absolute_difference_as_percent_of_the_mean_size": 4.2, "mean_absolute_difference_in_changes_between_members_as_percent_of_their_mean_size": 4.1}, "PBEsol against r²SCAN+rVV10": {"on_each_member's_sign": {"agree": 2, "disagree": 0}, "on_each_pair's_order": {"agree": 1, "disagree": 0}, "mean_difference": 0.194, "mean_absolute_difference_as_percent_of_the_mean_size": 9.6, "mean_absolute_difference_in_changes_between_members_as_percent_of_their_mean_size": 4.5}, "LDA against r²SCAN+rVV10": {"on_each_member's_sign": {"agree": 2, "disagree": 0}, "on_each_pair's_order": {"agree": 1, "disagree": 0}, "mean_difference": -0.114, "mean_absolute_difference_as_percent_of_the_mean_size": 5.6, "mean_absolute_difference_in_changes_between_members_as_percent_of_their_mean_size": 0.8}, "one-shot HSE06 against r²SCAN+rVV10": {"on_each_member's_sign": {"agree": 2, "disagree": 0}, "on_each_pair's_order": {"agree": 1, "disagree": 0}, "mean_difference": 0.21, "mean_absolute_difference_as_percent_of_the_mean_size": 10.4, "mean_absolute_difference_in_changes_between_members_as_percent_of_their_mean_size": 14.4}}}, {"quantity": "the mean surface energy of its two faces, against free HCl at 0 K, in J/m²", "methods_and_checks": ["Single points, in VASP unless another code is named, on r²SCAN+rVV10 structures that the learned potential PET-MAD searched, at 0 K with static nuclei. One-shot HSE06 is HSE06's energy and levels on r²SCAN+rVV10's orbitals, without self-consistency. It hasn't been checked against measurements. A search with twice the effort, from another seed, found a lower form, by over 0.02 J/m², in 3 of 34 films with an ending or moved ions that keep their phase. The largest gain was 0.09 J/m², or 8% of their mean surface energy. The records give the forms so found, but a film with no such start may have missed as much."], "members": [{"member": "1 × (HCl taken up) on each face", "r²SCAN+rVV10": 0.727, "r²SCAN": 0.551, "PBEsol": 0.536, "LDA": 0.66, "one-shot HSE06": 0.499}, {"member": "3 × (HCl taken up) on each face", "r²SCAN+rVV10": -0.142, "r²SCAN": -0.189, "PBEsol": -0.199, "LDA": -0.31, "one-shot HSE06": -0.145}], "agreement": {"margin": 0.02, "all methods": {"on_each_member's_sign": {"agree": 2, "disagree": 0}, "on_each_pair's_order": {"agree": 1, "disagree": 0}}, "r²SCAN against r²SCAN+rVV10": {"on_each_member's_sign": {"agree": 2, "disagree": 0}, "on_each_pair's_order": {"agree": 1, "disagree": 0}, "mean_difference": -0.111, "mean_absolute_difference_as_percent_of_the_mean_size": 25.7, "mean_absolute_difference_in_changes_between_members_as_percent_of_their_mean_size": 14.8}, "PBEsol against r²SCAN+rVV10": {"on_each_member's_sign": {"agree": 2, "disagree": 0}, "on_each_pair's_order": {"agree": 1, "disagree": 0}, "mean_difference": -0.124, "mean_absolute_difference_as_percent_of_the_mean_size": 28.5, "mean_absolute_difference_in_changes_between_members_as_percent_of_their_mean_size": 15.4}, "LDA against r²SCAN+rVV10": {"on_each_member's_sign": {"agree": 2, "disagree": 0}, "on_each_pair's_order": {"agree": 1, "disagree": 0}, "mean_difference": -0.117, "mean_absolute_difference_as_percent_of_the_mean_size": 27.0, "mean_absolute_difference_in_changes_between_members_as_percent_of_their_mean_size": 11.6}, "one-shot HSE06 against r²SCAN+rVV10": {"on_each_member's_sign": {"agree": 2, "disagree": 0}, "on_each_pair's_order": {"agree": 1, "disagree": 0}, "mean_difference": -0.115, "mean_absolute_difference_as_percent_of_the_mean_size": 26.6, "mean_absolute_difference_in_changes_between_members_as_percent_of_their_mean_size": 25.9}}}, {"quantity": "the film's energy over the compound's usual crystal, against free HCl at 0 K, in meV per cation", "methods_and_checks": ["Single points, in VASP unless another code is named, on r²SCAN+rVV10 structures that the learned potential PET-MAD searched, at 0 K with static nuclei. One-shot HSE06 is HSE06's energy and levels on r²SCAN+rVV10's orbitals, without self-consistency. It hasn't been checked against measurements. A search with twice the effort, from another seed, found a lower form, by over 0.02 J/m², in 3 of 34 films with an ending or moved ions that keep their phase. The largest gain was 0.09 J/m², or 8% of their mean surface energy. The records give the forms so found, but a film with no such start may have missed as much."], "members": [{"member": "1 × (HCl taken up) on each face", "r²SCAN+rVV10": 267.2, "r²SCAN": 236.2, "PBEsol": 230.7, "LDA": 242.0, "one-shot HSE06": 238.1}, {"member": "3 × (HCl taken up) on each face", "r²SCAN+rVV10": 20.7, "r²SCAN": 26.2, "PBEsol": 22.3, "LDA": -33.3, "one-shot HSE06": 55.6}], "agreement": {"margin": 3.0, "all methods": {"on_each_member's_sign": {"agree": 1, "disagree": 1}, "on_each_pair's_order": {"agree": 1, "disagree": 0}}, "r²SCAN against r²SCAN+rVV10": {"on_each_member's_sign": {"agree": 2, "disagree": 0}, "on_each_pair's_order": {"agree": 1, "disagree": 0}, "mean_difference": -12.8, "mean_absolute_difference_as_percent_of_the_mean_size": 12.7, "mean_absolute_difference_in_changes_between_members_as_percent_of_their_mean_size": 14.8}, "PBEsol against r²SCAN+rVV10": {"on_each_member's_sign": {"agree": 2, "disagree": 0}, "on_each_pair's_order": {"agree": 1, "disagree": 0}, "mean_difference": -17.4, "mean_absolute_difference_as_percent_of_the_mean_size": 13.2, "mean_absolute_difference_in_changes_between_members_as_percent_of_their_mean_size": 15.5}, "LDA against r²SCAN+rVV10": {"on_each_member's_sign": {"agree": 1, "disagree": 1}, "on_each_pair's_order": {"agree": 1, "disagree": 0}, "mean_difference": -39.6, "mean_absolute_difference_as_percent_of_the_mean_size": 27.5, "mean_absolute_difference_in_changes_between_members_as_percent_of_their_mean_size": 11.7}, "one-shot HSE06 against r²SCAN+rVV10": {"on_each_member's_sign": {"agree": 2, "disagree": 0}, "on_each_pair's_order": {"agree": 1, "disagree": 0}, "mean_difference": 2.9, "mean_absolute_difference_as_percent_of_the_mean_size": 22.2, "mean_absolute_difference_in_changes_between_members_as_percent_of_their_mean_size": 26.0}}}, {"quantity": "the energy of the change from the bare film, against free HCl at 0 K, in eV for each (HCl taken up)", "methods_and_checks": ["Single points, in VASP unless another code is named, on r²SCAN+rVV10 structures that the learned potential PET-MAD searched, at 0 K with static nuclei. One-shot HSE06 is HSE06's energy and levels on r²SCAN+rVV10's orbitals, without self-consistency. It hasn't been checked against measurements. A search with twice the effort, from another seed, found a lower form, by over 0.02 J/m², in 3 of 34 films with an ending or moved ions that keep their phase. The largest gain was 0.09 J/m², or 8% of their mean surface energy. The records give the forms so found, but a film with no such start may have missed as much."], "members": [{"member": "1 × (HCl taken up) on each face", "r²SCAN+rVV10": -2.083, "r²SCAN": -1.951, "PBEsol": -1.86, "LDA": -2.132, "one-shot HSE06": -1.876}, {"member": "3 × (HCl taken up) on each face", "r²SCAN+rVV10": -1.516, "r²SCAN": -1.35, "PBEsol": -1.315, "LDA": -1.628, "one-shot HSE06": -1.234}], "agreement": {"margin": 0.03, "all methods": {"on_each_member's_sign": {"agree": 2, "disagree": 0}, "on_each_pair's_order": {"agree": 1, "disagree": 0}}, "r²SCAN against r²SCAN+rVV10": {"on_each_member's_sign": {"agree": 2, "disagree": 0}, "on_each_pair's_order": {"agree": 1, "disagree": 0}, "mean_difference": 0.149, "mean_absolute_difference_as_percent_of_the_mean_size": 8.3, "mean_absolute_difference_in_changes_between_members_as_percent_of_their_mean_size": 6.0}, "PBEsol against r²SCAN+rVV10": {"on_each_member's_sign": {"agree": 2, "disagree": 0}, "on_each_pair's_order": {"agree": 1, "disagree": 0}, "mean_difference": 0.212, "mean_absolute_difference_as_percent_of_the_mean_size": 11.8, "mean_absolute_difference_in_changes_between_members_as_percent_of_their_mean_size": 3.9}, "LDA against r²SCAN+rVV10": {"on_each_member's_sign": {"agree": 2, "disagree": 0}, "on_each_pair's_order": {"agree": 1, "disagree": 0}, "mean_difference": -0.0805, "mean_absolute_difference_as_percent_of_the_mean_size": 4.5, "mean_absolute_difference_in_changes_between_members_as_percent_of_their_mean_size": 11.1}, "one-shot HSE06 against r²SCAN+rVV10": {"on_each_member's_sign": {"agree": 2, "disagree": 0}, "on_each_pair's_order": {"agree": 1, "disagree": 0}, "mean_difference": 0.245, "mean_absolute_difference_as_percent_of_the_mean_size": 13.6, "mean_absolute_difference_in_changes_between_members_as_percent_of_their_mean_size": 13.2}}}, {"quantity": "the mean surface energy of its two faces, against free NH3 at 0 K, in J/m²", "methods_and_checks": ["Single points, in VASP unless another code is named, on r²SCAN+rVV10 structures that the learned potential PET-MAD searched, at 0 K with static nuclei. One-shot HSE06 is HSE06's energy and levels on r²SCAN+rVV10's orbitals, without self-consistency. r²SCAN+rVV10's adsorption energies of water, with no vibrations, against 10 heats measured on oxides' powders: 39% off on average (our mark is 25%), and 10 are too large in size; the changes between them are 59% off (mark 50%), and 26 of 33 go the right way. This missed our marks. r²SCAN+rVV10's adsorption energies of water and ammonia, with no vibrations, against 6 from thermal desorption off single faces of TiO2 and MgO: 24% off on average (our mark is 25%), and 5 are too large in size; the changes between them are 40% off (mark 50%), and 6 of 6 go the right way. This met our marks. r²SCAN+rVV10's surface energies with water, against 7 measured on powders: 62% off on average (our mark is 25%), and 0 are too large in size; the changes between them are 92% off (mark 50%), and 13 of 17 go the right way. This missed our marks. A search with twice the effort, from another seed, found a lower form, by over 0.02 J/m², in 3 of 34 films with an ending or moved ions that keep their phase. The largest gain was 0.09 J/m², or 8% of their mean surface energy. The records give the forms so found, but a film with no such start may have missed as much."], "members": [{"member": "1 × (NH3 taken up) on each face", "r²SCAN+rVV10": 1.0, "r²SCAN": 0.821, "PBEsol": 0.756, "LDA": 0.873, "one-shot HSE06": 0.77}, {"member": "3 × (NH3 taken up) on each face", "r²SCAN+rVV10": 0.443, "r²SCAN": 0.381, "PBEsol": 0.27, "LDA": 0.119, "one-shot HSE06": 0.416}], "agreement": {"margin": 0.02, "all methods": {"on_each_member's_sign": {"agree": 2, "disagree": 0}, "on_each_pair's_order": {"agree": 1, "disagree": 0}}, "r²SCAN against r²SCAN+rVV10": {"on_each_member's_sign": {"agree": 2, "disagree": 0}, "on_each_pair's_order": {"agree": 1, "disagree": 0}, "mean_difference": -0.121, "mean_absolute_difference_as_percent_of_the_mean_size": 16.7, "mean_absolute_difference_in_changes_between_members_as_percent_of_their_mean_size": 21.0}, "PBEsol against r²SCAN+rVV10": {"on_each_member's_sign": {"agree": 2, "disagree": 0}, "on_each_pair's_order": {"agree": 1, "disagree": 0}, "mean_difference": -0.208, "mean_absolute_difference_as_percent_of_the_mean_size": 28.9, "mean_absolute_difference_in_changes_between_members_as_percent_of_their_mean_size": 12.7}, "LDA against r²SCAN+rVV10": {"on_each_member's_sign": {"agree": 2, "disagree": 0}, "on_each_pair's_order": {"agree": 1, "disagree": 0}, "mean_difference": -0.226, "mean_absolute_difference_as_percent_of_the_mean_size": 31.3, "mean_absolute_difference_in_changes_between_members_as_percent_of_their_mean_size": 35.4}, "one-shot HSE06 against r²SCAN+rVV10": {"on_each_member's_sign": {"agree": 2, "disagree": 0}, "on_each_pair's_order": {"agree": 1, "disagree": 0}, "mean_difference": -0.129, "mean_absolute_difference_as_percent_of_the_mean_size": 17.8, "mean_absolute_difference_in_changes_between_members_as_percent_of_their_mean_size": 36.4}}}, {"quantity": "the film's energy over the compound's usual crystal, against free NH3 at 0 K, in meV per cation", "methods_and_checks": ["Single points, in VASP unless another code is named, on r²SCAN+rVV10 structures that the learned potential PET-MAD searched, at 0 K with static nuclei. One-shot HSE06 is HSE06's energy and levels on r²SCAN+rVV10's orbitals, without self-consistency. r²SCAN+rVV10's adsorption energies of water, with no vibrations, against 10 heats measured on oxides' powders: 39% off on average (our mark is 25%), and 10 are too large in size; the changes between them are 59% off (mark 50%), and 26 of 33 go the right way. This missed our marks. r²SCAN+rVV10's adsorption energies of water and ammonia, with no vibrations, against 6 from thermal desorption off single faces of TiO2 and MgO: 24% off on average (our mark is 25%), and 5 are too large in size; the changes between them are 40% off (mark 50%), and 6 of 6 go the right way. This met our marks. r²SCAN+rVV10's surface energies with water, against 7 measured on powders: 62% off on average (our mark is 25%), and 0 are too large in size; the changes between them are 92% off (mark 50%), and 13 of 17 go the right way. This missed our marks. A search with twice the effort, from another seed, found a lower form, by over 0.02 J/m², in 3 of 34 films with an ending or moved ions that keep their phase. The largest gain was 0.09 J/m², or 8% of their mean surface energy. The records give the forms so found, but a film with no such start may have missed as much."], "members": [{"member": "1 × (NH3 taken up) on each face", "r²SCAN+rVV10": 344.6, "r²SCAN": 312.7, "PBEsol": 293.3, "LDA": 302.4, "one-shot HSE06": 315.1}, {"member": "3 × (NH3 taken up) on each face", "r²SCAN+rVV10": 186.6, "r²SCAN": 187.8, "PBEsol": 155.2, "LDA": 88.5, "one-shot HSE06": 214.7}], "agreement": {"margin": 3.0, "all methods": {"on_each_member's_sign": {"agree": 2, "disagree": 0}, "on_each_pair's_order": {"agree": 1, "disagree": 0}}, "r²SCAN against r²SCAN+rVV10": {"on_each_member's_sign": {"agree": 2, "disagree": 0}, "on_each_pair's_order": {"agree": 1, "disagree": 0}, "mean_difference": -15.4, "mean_absolute_difference_as_percent_of_the_mean_size": 6.2, "mean_absolute_difference_in_changes_between_members_as_percent_of_their_mean_size": 20.9}, "PBEsol against r²SCAN+rVV10": {"on_each_member's_sign": {"agree": 2, "disagree": 0}, "on_each_pair's_order": {"agree": 1, "disagree": 0}, "mean_difference": -41.4, "mean_absolute_difference_as_percent_of_the_mean_size": 15.6, "mean_absolute_difference_in_changes_between_members_as_percent_of_their_mean_size": 12.6}, "LDA against r²SCAN+rVV10": {"on_each_member's_sign": {"agree": 2, "disagree": 0}, "on_each_pair's_order": {"agree": 1, "disagree": 0}, "mean_difference": -70.2, "mean_absolute_difference_as_percent_of_the_mean_size": 26.4, "mean_absolute_difference_in_changes_between_members_as_percent_of_their_mean_size": 35.4}, "one-shot HSE06 against r²SCAN+rVV10": {"on_each_member's_sign": {"agree": 2, "disagree": 0}, "on_each_pair's_order": {"agree": 1, "disagree": 0}, "mean_difference": -0.7, "mean_absolute_difference_as_percent_of_the_mean_size": 10.8, "mean_absolute_difference_in_changes_between_members_as_percent_of_their_mean_size": 36.5}}}, {"quantity": "the energy of the change from the bare film, against free NH3 at 0 K, in eV for each (NH3 taken up)", "methods_and_checks": ["Single points, in VASP unless another code is named, on r²SCAN+rVV10 structures that the learned potential PET-MAD searched, at 0 K with static nuclei. One-shot HSE06 is HSE06's energy and levels on r²SCAN+rVV10's orbitals, without self-consistency. r²SCAN+rVV10's adsorption energies of water, with no vibrations, against 10 heats measured on oxides' powders: 39% off on average (our mark is 25%), and 10 are too large in size; the changes between them are 59% off (mark 50%), and 26 of 33 go the right way. This missed our marks. r²SCAN+rVV10's adsorption energies of water and ammonia, with no vibrations, against 6 from thermal desorption off single faces of TiO2 and MgO: 24% off on average (our mark is 25%), and 5 are too large in size; the changes between them are 40% off (mark 50%), and 6 of 6 go the right way. This met our marks. r²SCAN+rVV10's surface energies with water, against 7 measured on powders: 62% off on average (our mark is 25%), and 0 are too large in size; the changes between them are 92% off (mark 50%), and 13 of 17 go the right way. This missed our marks. A search with twice the effort, from another seed, found a lower form, by over 0.02 J/m², in 3 of 34 films with an ending or moved ions that keep their phase. The largest gain was 0.09 J/m², or 8% of their mean surface energy. The records give the forms so found, but a film with no such start may have missed as much."], "members": [{"member": "1 × (NH3 taken up) on each face", "r²SCAN+rVV10": -1.309, "r²SCAN": -1.187, "PBEsol": -1.234, "LDA": -1.527, "one-shot HSE06": -1.106}, {"member": "3 × (NH3 taken up) on each face", "r²SCAN+rVV10": -0.963, "r²SCAN": -0.812, "PBEsol": -0.872, "LDA": -1.222, "one-shot HSE06": -0.704}], "agreement": {"margin": 0.03, "all methods": {"on_each_member's_sign": {"agree": 2, "disagree": 0}, "on_each_pair's_order": {"agree": 1, "disagree": 0}}, "r²SCAN against r²SCAN+rVV10": {"on_each_member's_sign": {"agree": 2, "disagree": 0}, "on_each_pair's_order": {"agree": 1, "disagree": 0}, "mean_difference": 0.136, "mean_absolute_difference_as_percent_of_the_mean_size": 12.0, "mean_absolute_difference_in_changes_between_members_as_percent_of_their_mean_size": 8.4}, "PBEsol against r²SCAN+rVV10": {"on_each_member's_sign": {"agree": 2, "disagree": 0}, "on_each_pair's_order": {"agree": 1, "disagree": 0}, "mean_difference": 0.083, "mean_absolute_difference_as_percent_of_the_mean_size": 7.3, "mean_absolute_difference_in_changes_between_members_as_percent_of_their_mean_size": 4.6}, "LDA against r²SCAN+rVV10": {"on_each_member's_sign": {"agree": 2, "disagree": 0}, "on_each_pair's_order": {"agree": 1, "disagree": 0}, "mean_difference": -0.238, "mean_absolute_difference_as_percent_of_the_mean_size": 21.0, "mean_absolute_difference_in_changes_between_members_as_percent_of_their_mean_size": 11.8}, "one-shot HSE06 against r²SCAN+rVV10": {"on_each_member's_sign": {"agree": 2, "disagree": 0}, "on_each_pair's_order": {"agree": 1, "disagree": 0}, "mean_difference": 0.231, "mean_absolute_difference_as_percent_of_the_mean_size": 20.3, "mean_absolute_difference_in_changes_between_members_as_percent_of_their_mean_size": 16.2}}}, {"quantity": "the mean surface energy of its two faces, against free HF and H2O at 0 K, in J/m²", "methods_and_checks": ["Single points, in VASP unless another code is named, on r²SCAN+rVV10 structures that the learned potential PET-MAD searched, at 0 K with static nuclei. One-shot HSE06 is HSE06's energy and levels on r²SCAN+rVV10's orbitals, without self-consistency. It hasn't been checked against measurements. A search with twice the effort, from another seed, found a lower form, by over 0.02 J/m², in 3 of 34 films with an ending or moved ions that keep their phase. The largest gain was 0.09 J/m², or 8% of their mean surface energy. The records give the forms so found, but a film with no such start may have missed as much."], "members": [{"member": "1 × (O replaced by 2 F) on each face", "r²SCAN+rVV10": 0.553, "r²SCAN": 0.34, "PBEsol": 0.365, "LDA": 0.515, "one-shot HSE06": 0.303}, {"member": "2 × (O replaced by 2 F) on each face", "r²SCAN+rVV10": -0.137, "r²SCAN": -0.341, "PBEsol": -0.231, "LDA": -0.139, "one-shot HSE06": -0.31}, {"member": "4 × (O replaced by 2 F) on each face", "note": "It was cut through a plane of cations, which left at least one face grooved or stepped, with its outer plane only partly filled. Its layers here are equal groups of cations in order of their heights as cut, and one may span two planes. It lies on another cut of the crystal than the one that breaks the fewest bonds, on which it ended higher or left its phase. Like films may lie on either cut, and a difference between them can be mainly due to that. The bare film that its change counts from lies on another cut of the crystal, so that change includes rearranging the film from one cut to the other.", "r²SCAN+rVV10": -1.143, "r²SCAN": -1.333, "PBEsol": -1.105, "LDA": -1.172, "one-shot HSE06": -1.239}], "agreement": {"margin": 0.02, "all methods": {"on_each_member's_sign": {"agree": 3, "disagree": 0}, "on_each_pair's_order": {"agree": 3, "disagree": 0}}, "r²SCAN against r²SCAN+rVV10": {"on_each_member's_sign": {"agree": 3, "disagree": 0}, "on_each_pair's_order": {"agree": 3, "disagree": 0}, "mean_difference": -0.202, "mean_absolute_difference_as_percent_of_the_mean_size": 33.1, "mean_absolute_difference_in_changes_between_members_as_percent_of_their_mean_size": 1.4}, "PBEsol against r²SCAN+rVV10": {"on_each_member's_sign": {"agree": 3, "disagree": 0}, "on_each_pair's_order": {"agree": 3, "disagree": 0}, "mean_difference": -0.0813, "mean_absolute_difference_as_percent_of_the_mean_size": 17.5, "mean_absolute_difference_in_changes_between_members_as_percent_of_their_mean_size": 13.3}, "LDA against r²SCAN+rVV10": {"on_each_member's_sign": {"agree": 3, "disagree": 0}, "on_each_pair's_order": {"agree": 3, "disagree": 0}, "mean_difference": -0.023, "mean_absolute_difference_as_percent_of_the_mean_size": 3.8, "mean_absolute_difference_in_changes_between_members_as_percent_of_their_mean_size": 2.1}, "one-shot HSE06 against r²SCAN+rVV10": {"on_each_member's_sign": {"agree": 3, "disagree": 0}, "on_each_pair's_order": {"agree": 3, "disagree": 0}, "mean_difference": -0.173, "mean_absolute_difference_as_percent_of_the_mean_size": 28.3, "mean_absolute_difference_in_changes_between_members_as_percent_of_their_mean_size": 9.1}}}, {"quantity": "the film's energy over the compound's usual crystal, against free HF and H2O at 0 K, in meV per cation", "methods_and_checks": ["Single points, in VASP unless another code is named, on r²SCAN+rVV10 structures that the learned potential PET-MAD searched, at 0 K with static nuclei. One-shot HSE06 is HSE06's energy and levels on r²SCAN+rVV10's orbitals, without self-consistency. It hasn't been checked against measurements. A search with twice the effort, from another seed, found a lower form, by over 0.02 J/m², in 3 of 34 films with an ending or moved ions that keep their phase. The largest gain was 0.09 J/m², or 8% of their mean surface energy. The records give the forms so found, but a film with no such start may have missed as much."], "members": [{"member": "1 × (O replaced by 2 F) on each face", "r²SCAN+rVV10": 217.9, "r²SCAN": 176.3, "PBEsol": 182.2, "LDA": 201.0, "one-shot HSE06": 182.6}, {"member": "2 × (O replaced by 2 F) on each face", "r²SCAN+rVV10": 22.1, "r²SCAN": -17.1, "PBEsol": 13.2, "LDA": 15.3, "one-shot HSE06": 8.8}, {"member": "4 × (O replaced by 2 F) on each face", "note": "It was cut through a plane of cations, which left at least one face grooved or stepped, with its outer plane only partly filled. Its layers here are equal groups of cations in order of their heights as cut, and one may span two planes. It lies on another cut of the crystal than the one that breaks the fewest bonds, on which it ended higher or left its phase. Like films may lie on either cut, and a difference between them can be mainly due to that. The bare film that its change counts from lies on another cut of the crystal, so that change includes rearranging the film from one cut to the other.", "r²SCAN+rVV10": -263.6, "r²SCAN": -298.5, "PBEsol": -235.0, "LDA": -277.8, "one-shot HSE06": -255.0}], "agreement": {"margin": 3.0, "all methods": {"on_each_member's_sign": {"agree": 2, "disagree": 1}, "on_each_pair's_order": {"agree": 3, "disagree": 0}}, "r²SCAN against r²SCAN+rVV10": {"on_each_member's_sign": {"agree": 2, "disagree": 1}, "on_each_pair's_order": {"agree": 3, "disagree": 0}, "mean_difference": -38.6, "mean_absolute_difference_as_percent_of_the_mean_size": 23.0, "mean_absolute_difference_in_changes_between_members_as_percent_of_their_mean_size": 1.4}, "PBEsol against r²SCAN+rVV10": {"on_each_member's_sign": {"agree": 3, "disagree": 0}, "on_each_pair's_order": {"agree": 3, "disagree": 0}, "mean_difference": -5.33, "mean_absolute_difference_as_percent_of_the_mean_size": 14.5, "mean_absolute_difference_in_changes_between_members_as_percent_of_their_mean_size": 13.4}, "LDA against r²SCAN+rVV10": {"on_each_member's_sign": {"agree": 3, "disagree": 0}, "on_each_pair's_order": {"agree": 3, "disagree": 0}, "mean_difference": -12.6, "mean_absolute_difference_as_percent_of_the_mean_size": 7.5, "mean_absolute_difference_in_changes_between_members_as_percent_of_their_mean_size": 2.1}, "one-shot HSE06 against r²SCAN+rVV10": {"on_each_member's_sign": {"agree": 3, "disagree": 0}, "on_each_pair's_order": {"agree": 3, "disagree": 0}, "mean_difference": -13.3, "mean_absolute_difference_as_percent_of_the_mean_size": 11.4, "mean_absolute_difference_in_changes_between_members_as_percent_of_their_mean_size": 9.1}}}, {"quantity": "the energy of the change from the bare film, against free HF and H2O at 0 K, in eV for each (O replaced by 2 F)", "methods_and_checks": ["Single points, in VASP unless another code is named, on r²SCAN+rVV10 structures that the learned potential PET-MAD searched, at 0 K with static nuclei. One-shot HSE06 is HSE06's energy and levels on r²SCAN+rVV10's orbitals, without self-consistency. It hasn't been checked against measurements. A search with twice the effort, from another seed, found a lower form, by over 0.02 J/m², in 3 of 34 films with an ending or moved ions that keep their phase. The largest gain was 0.09 J/m², or 8% of their mean surface energy. The records give the forms so found, but a film with no such start may have missed as much."], "members": [{"member": "1 × (O replaced by 2 F) on each face", "r²SCAN+rVV10": -2.576, "r²SCAN": -2.551, "PBEsol": -2.345, "LDA": -2.542, "one-shot HSE06": -2.432}, {"member": "2 × (O replaced by 2 F) on each face", "r²SCAN+rVV10": -2.267, "r²SCAN": -2.242, "PBEsol": -2.018, "LDA": -2.199, "one-shot HSE06": -2.085}, {"member": "4 × (O replaced by 2 F) on each face", "note": "It was cut through a plane of cations, which left at least one face grooved or stepped, with its outer plane only partly filled. Its layers here are equal groups of cations in order of their heights as cut, and one may span two planes. It lies on another cut of the crystal than the one that breaks the fewest bonds, on which it ended higher or left its phase. Like films may lie on either cut, and a difference between them can be mainly due to that. The bare film that its change counts from lies on another cut of the crystal, so that change includes rearranging the film from one cut to the other.", "r²SCAN+rVV10": -1.848, "r²SCAN": -1.825, "PBEsol": -1.629, "LDA": -1.833, "one-shot HSE06": -1.702}], "agreement": {"margin": 0.03, "all methods": {"on_each_member's_sign": {"agree": 3, "disagree": 0}, "on_each_pair's_order": {"agree": 3, "disagree": 0}}, "r²SCAN against r²SCAN+rVV10": {"on_each_member's_sign": {"agree": 3, "disagree": 0}, "on_each_pair's_order": {"agree": 3, "disagree": 0}, "mean_difference": 0.0243, "mean_absolute_difference_as_percent_of_the_mean_size": 1.1, "mean_absolute_difference_in_changes_between_members_as_percent_of_their_mean_size": 0.3}, "PBEsol against r²SCAN+rVV10": {"on_each_member's_sign": {"agree": 3, "disagree": 0}, "on_each_pair's_order": {"agree": 3, "disagree": 0}, "mean_difference": 0.233, "mean_absolute_difference_as_percent_of_the_mean_size": 10.4, "mean_absolute_difference_in_changes_between_members_as_percent_of_their_mean_size": 4.1}, "LDA against r²SCAN+rVV10": {"on_each_member's_sign": {"agree": 3, "disagree": 0}, "on_each_pair's_order": {"agree": 3, "disagree": 0}, "mean_difference": 0.039, "mean_absolute_difference_as_percent_of_the_mean_size": 1.7, "mean_absolute_difference_in_changes_between_members_as_percent_of_their_mean_size": 7.3}, "one-shot HSE06 against r²SCAN+rVV10": {"on_each_member's_sign": {"agree": 3, "disagree": 0}, "on_each_pair's_order": {"agree": 3, "disagree": 0}, "mean_difference": 0.157, "mean_absolute_difference_as_percent_of_the_mean_size": 7.1, "mean_absolute_difference_in_changes_between_members_as_percent_of_their_mean_size": 5.2}}}, {"quantity": "the mean surface energy of its two faces, against free NH3 and H2O at 0 K, in J/m²", "methods_and_checks": ["Single points, in VASP unless another code is named, on r²SCAN+rVV10 structures that the learned potential PET-MAD searched, at 0 K with static nuclei. One-shot HSE06 is HSE06's energy and levels on r²SCAN+rVV10's orbitals, without self-consistency. It hasn't been checked against measurements. A search with twice the effort, from another seed, found a lower form, by over 0.02 J/m², in 3 of 34 films with an ending or moved ions that keep their phase. The largest gain was 0.09 J/m², or 8% of their mean surface energy. The records give the forms so found, but a film with no such start may have missed as much."], "members": [{"member": "2 × (O replaced by NH) on each face", "r²SCAN+rVV10": 2.182, "r²SCAN": 1.981, "PBEsol": 1.872, "LDA": 2.096, "one-shot HSE06": 1.848}, {"member": "4 × (O replaced by NH) on each face", "r²SCAN+rVV10": 2.997, "r²SCAN": 2.791, "PBEsol": 2.549, "LDA": 2.835, "one-shot HSE06": 2.567}, {"member": "1 × (3 O replaced by 2 N) on each face", "note": "A film that we count as having left this phase is 0.01 J/m² lower in r²SCAN+rVV10.", "r²SCAN+rVV10": 3.213, "r²SCAN": 2.929, "PBEsol": 2.725, "LDA": 3.147, "one-shot HSE06": 2.684}], "agreement": {"margin": 0.02, "all methods": {"on_each_member's_sign": {"agree": 3, "disagree": 0}, "on_each_pair's_order": {"agree": 3, "disagree": 0}}, "r²SCAN against r²SCAN+rVV10": {"on_each_member's_sign": {"agree": 3, "disagree": 0}, "on_each_pair's_order": {"agree": 3, "disagree": 0}, "mean_difference": -0.23, "mean_absolute_difference_as_percent_of_the_mean_size": 8.2, "mean_absolute_difference_in_changes_between_members_as_percent_of_their_mean_size": 8.1}, "PBEsol against r²SCAN+rVV10": {"on_each_member's_sign": {"agree": 3, "disagree": 0}, "on_each_pair's_order": {"agree": 3, "disagree": 0}, "mean_difference": -0.415, "mean_absolute_difference_as_percent_of_the_mean_size": 14.8, "mean_absolute_difference_in_changes_between_members_as_percent_of_their_mean_size": 17.3}, "LDA against r²SCAN+rVV10": {"on_each_member's_sign": {"agree": 3, "disagree": 0}, "on_each_pair's_order": {"agree": 3, "disagree": 0}, "mean_difference": -0.105, "mean_absolute_difference_as_percent_of_the_mean_size": 3.7, "mean_absolute_difference_in_changes_between_members_as_percent_of_their_mean_size": 9.3}, "one-shot HSE06 against r²SCAN+rVV10": {"on_each_member's_sign": {"agree": 3, "disagree": 0}, "on_each_pair's_order": {"agree": 3, "disagree": 0}, "mean_difference": -0.431, "mean_absolute_difference_as_percent_of_the_mean_size": 15.4, "mean_absolute_difference_in_changes_between_members_as_percent_of_their_mean_size": 18.9}}}, {"quantity": "the film's energy over the compound's usual crystal, against free NH3 and H2O at 0 K, in meV per cation", "methods_and_checks": ["Single points, in VASP unless another code is named, on r²SCAN+rVV10 structures that the learned potential PET-MAD searched, at 0 K with static nuclei. One-shot HSE06 is HSE06's energy and levels on r²SCAN+rVV10's orbitals, without self-consistency. It hasn't been checked against measurements. A search with twice the effort, from another seed, found a lower form, by over 0.02 J/m², in 3 of 34 films with an ending or moved ions that keep their phase. The largest gain was 0.09 J/m², or 8% of their mean surface energy. The records give the forms so found, but a film with no such start may have missed as much."], "members": [{"member": "2 × (O replaced by NH) on each face", "r²SCAN+rVV10": 680.0, "r²SCAN": 641.9, "PBEsol": 610.1, "LDA": 649.5, "one-shot HSE06": 621.2}, {"member": "4 × (O replaced by NH) on each face", "r²SCAN+rVV10": 911.5, "r²SCAN": 872.0, "PBEsol": 802.0, "LDA": 859.2, "one-shot HSE06": 825.3}, {"member": "1 × (3 O replaced by 2 N) on each face", "note": "A film that we count as having left this phase is 0.01 J/m² lower in r²SCAN+rVV10.", "r²SCAN+rVV10": 972.8, "r²SCAN": 911.2, "PBEsol": 852.0, "LDA": 948.0, "one-shot HSE06": 858.3}], "agreement": {"margin": 3.0, "all methods": {"on_each_member's_sign": {"agree": 3, "disagree": 0}, "on_each_pair's_order": {"agree": 3, "disagree": 0}}, "r²SCAN against r²SCAN+rVV10": {"on_each_member's_sign": {"agree": 3, "disagree": 0}, "on_each_pair's_order": {"agree": 3, "disagree": 0}, "mean_difference": -46.4, "mean_absolute_difference_as_percent_of_the_mean_size": 5.4, "mean_absolute_difference_in_changes_between_members_as_percent_of_their_mean_size": 8.0}, "PBEsol against r²SCAN+rVV10": {"on_each_member's_sign": {"agree": 3, "disagree": 0}, "on_each_pair's_order": {"agree": 3, "disagree": 0}, "mean_difference": -100.0, "mean_absolute_difference_as_percent_of_the_mean_size": 11.7, "mean_absolute_difference_in_changes_between_members_as_percent_of_their_mean_size": 17.4}, "LDA against r²SCAN+rVV10": {"on_each_member's_sign": {"agree": 3, "disagree": 0}, "on_each_pair's_order": {"agree": 3, "disagree": 0}, "mean_difference": -35.9, "mean_absolute_difference_as_percent_of_the_mean_size": 4.2, "mean_absolute_difference_in_changes_between_members_as_percent_of_their_mean_size": 9.4}, "one-shot HSE06 against r²SCAN+rVV10": {"on_each_member's_sign": {"agree": 3, "disagree": 0}, "on_each_pair's_order": {"agree": 3, "disagree": 0}, "mean_difference": -86.5, "mean_absolute_difference_as_percent_of_the_mean_size": 10.1, "mean_absolute_difference_in_changes_between_members_as_percent_of_their_mean_size": 19.0}}}, {"quantity": "the energy of the change from the bare film, against free NH3 and H2O at 0 K, in eV for each (O replaced by NH)", "methods_and_checks": ["Single points, in VASP unless another code is named, on r²SCAN+rVV10 structures that the learned potential PET-MAD searched, at 0 K with static nuclei. One-shot HSE06 is HSE06's energy and levels on r²SCAN+rVV10's orbitals, without self-consistency. It hasn't been checked against measurements. A search with twice the effort, from another seed, found a lower form, by over 0.02 J/m², in 3 of 34 films with an ending or moved ions that keep their phase. The largest gain was 0.09 J/m², or 8% of their mean surface energy. The records give the forms so found, but a film with no such start may have missed as much."], "members": [{"member": "2 × (O replaced by NH) on each face", "r²SCAN+rVV10": 1.022, "r²SCAN": 1.053, "PBEsol": 0.967, "LDA": 0.972, "one-shot HSE06": 0.977}, {"member": "4 × (O replaced by NH) on each face", "r²SCAN+rVV10": 1.09, "r²SCAN": 1.102, "PBEsol": 0.963, "LDA": 1.01, "one-shot HSE06": 0.999}], "agreement": {"margin": 0.03, "all methods": {"on_each_member's_sign": {"agree": 2, "disagree": 0}, "on_each_pair's_order": {"agree": 0, "disagree": 0, "too_close_to_tell": 1}}, "r²SCAN against r²SCAN+rVV10": {"on_each_member's_sign": {"agree": 2, "disagree": 0}, "on_each_pair's_order": {"agree": 1, "disagree": 0}, "mean_difference": 0.0215, "mean_absolute_difference_as_percent_of_the_mean_size": 2.0, "mean_absolute_difference_in_changes_between_members_as_percent_of_their_mean_size": 27.9}, "PBEsol against r²SCAN+rVV10": {"on_each_member's_sign": {"agree": 2, "disagree": 0}, "on_each_pair's_order": {"agree": 0, "disagree": 0, "too_close_to_tell": 1}, "mean_difference": -0.091, "mean_absolute_difference_as_percent_of_the_mean_size": 8.6, "mean_absolute_difference_in_changes_between_members_as_percent_of_their_mean_size": 105.9}, "LDA against r²SCAN+rVV10": {"on_each_member's_sign": {"agree": 2, "disagree": 0}, "on_each_pair's_order": {"agree": 1, "disagree": 0}, "mean_difference": -0.065, "mean_absolute_difference_as_percent_of_the_mean_size": 6.2, "mean_absolute_difference_in_changes_between_members_as_percent_of_their_mean_size": 44.1}, "one-shot HSE06 against r²SCAN+rVV10": {"on_each_member's_sign": {"agree": 2, "disagree": 0}, "on_each_pair's_order": {"agree": 0, "disagree": 0, "too_close_to_tell": 1}, "mean_difference": -0.068, "mean_absolute_difference_as_percent_of_the_mean_size": 6.4, "mean_absolute_difference_in_changes_between_members_as_percent_of_their_mean_size": 67.6}}}, {"quantity": "the mean surface energy of its two faces, against free O2 at 0 K, in J/m²", "methods_and_checks": ["Single points, in VASP unless another code is named, on r²SCAN+rVV10 structures that the learned potential PET-MAD searched, at 0 K with static nuclei. One-shot HSE06 is HSE06's energy and levels on r²SCAN+rVV10's orbitals, without self-consistency. It hasn't been checked against measurements. A search with twice the effort, from another seed, found a lower form, by over 0.02 J/m², in 3 of 34 films with an ending or moved ions that keep their phase. The largest gain was 0.09 J/m², or 8% of their mean surface energy. The records give the forms so found, but a film with no such start may have missed as much."], "members": [{"member": "1 × (O added as a peroxide) on each face", "r²SCAN+rVV10": 1.438, "r²SCAN": 1.245, "PBEsol": 1.139, "LDA": 1.254, "one-shot HSE06": 1.182}, {"member": "4 × (O added as a peroxide) on each face", "note": "A film that we count as having left this phase is 0.03 J/m² lower in r²SCAN+rVV10. A triplet of the film was tried, and didn't converge.", "r²SCAN+rVV10": 2.119, "r²SCAN": 2.021, "PBEsol": 1.722, "LDA": 1.536, "one-shot HSE06": 2.101}], "agreement": {"margin": 0.02, "all methods": {"on_each_member's_sign": {"agree": 2, "disagree": 0}, "on_each_pair's_order": {"agree": 1, "disagree": 0}}, "r²SCAN against r²SCAN+rVV10": {"on_each_member's_sign": {"agree": 2, "disagree": 0}, "on_each_pair's_order": {"agree": 1, "disagree": 0}, "mean_difference": -0.146, "mean_absolute_difference_as_percent_of_the_mean_size": 8.2, "mean_absolute_difference_in_changes_between_members_as_percent_of_their_mean_size": 14.0}, "PBEsol against r²SCAN+rVV10": {"on_each_member's_sign": {"agree": 2, "disagree": 0}, "on_each_pair's_order": {"agree": 1, "disagree": 0}, "mean_difference": -0.348, "mean_absolute_difference_as_percent_of_the_mean_size": 19.6, "mean_absolute_difference_in_changes_between_members_as_percent_of_their_mean_size": 14.4}, "LDA against r²SCAN+rVV10": {"on_each_member's_sign": {"agree": 2, "disagree": 0}, "on_each_pair's_order": {"agree": 1, "disagree": 0}, "mean_difference": -0.384, "mean_absolute_difference_as_percent_of_the_mean_size": 21.6, "mean_absolute_difference_in_changes_between_members_as_percent_of_their_mean_size": 58.6}, "one-shot HSE06 against r²SCAN+rVV10": {"on_each_member's_sign": {"agree": 2, "disagree": 0}, "on_each_pair's_order": {"agree": 1, "disagree": 0}, "mean_difference": -0.137, "mean_absolute_difference_as_percent_of_the_mean_size": 7.7, "mean_absolute_difference_in_changes_between_members_as_percent_of_their_mean_size": 34.9}}}, {"quantity": "the film's energy over the compound's usual crystal, against free O2 at 0 K, in meV per cation", "methods_and_checks": ["Single points, in VASP unless another code is named, on r²SCAN+rVV10 structures that the learned potential PET-MAD searched, at 0 K with static nuclei. One-shot HSE06 is HSE06's energy and levels on r²SCAN+rVV10's orbitals, without self-consistency. It hasn't been checked against measurements. A search with twice the effort, from another seed, found a lower form, by over 0.02 J/m², in 3 of 34 films with an ending or moved ions that keep their phase. The largest gain was 0.09 J/m², or 8% of their mean surface energy. The records give the forms so found, but a film with no such start may have missed as much."], "members": [{"member": "1 × (O added as a peroxide) on each face", "r²SCAN+rVV10": 469.1, "r²SCAN": 433.1, "PBEsol": 401.8, "LDA": 410.5, "one-shot HSE06": 432.1}, {"member": "4 × (O added as a peroxide) on each face", "note": "A film that we count as having left this phase is 0.03 J/m² lower in r²SCAN+rVV10. A triplet of the film was tried, and didn't converge.", "r²SCAN+rVV10": 662.2, "r²SCAN": 653.5, "PBEsol": 567.5, "LDA": 490.7, "one-shot HSE06": 692.8}], "agreement": {"margin": 3.0, "all methods": {"on_each_member's_sign": {"agree": 2, "disagree": 0}, "on_each_pair's_order": {"agree": 1, "disagree": 0}}, "r²SCAN against r²SCAN+rVV10": {"on_each_member's_sign": {"agree": 2, "disagree": 0}, "on_each_pair's_order": {"agree": 1, "disagree": 0}, "mean_difference": -22.4, "mean_absolute_difference_as_percent_of_the_mean_size": 4.0, "mean_absolute_difference_in_changes_between_members_as_percent_of_their_mean_size": 14.1}, "PBEsol against r²SCAN+rVV10": {"on_each_member's_sign": {"agree": 2, "disagree": 0}, "on_each_pair's_order": {"agree": 1, "disagree": 0}, "mean_difference": -81.0, "mean_absolute_difference_as_percent_of_the_mean_size": 14.3, "mean_absolute_difference_in_changes_between_members_as_percent_of_their_mean_size": 14.2}, "LDA against r²SCAN+rVV10": {"on_each_member's_sign": {"agree": 2, "disagree": 0}, "on_each_pair's_order": {"agree": 1, "disagree": 0}, "mean_difference": -115.0, "mean_absolute_difference_as_percent_of_the_mean_size": 20.3, "mean_absolute_difference_in_changes_between_members_as_percent_of_their_mean_size": 58.5}, "one-shot HSE06 against r²SCAN+rVV10": {"on_each_member's_sign": {"agree": 2, "disagree": 0}, "on_each_pair's_order": {"agree": 1, "disagree": 0}, "mean_difference": -3.2, "mean_absolute_difference_as_percent_of_the_mean_size": 6.0, "mean_absolute_difference_in_changes_between_members_as_percent_of_their_mean_size": 35.0}}}, {"quantity": "the energy of the change from the bare film, against free O2 at 0 K, in eV for each (O added as a peroxide)", "methods_and_checks": ["Single points, in VASP unless another code is named, on r²SCAN+rVV10 structures that the learned potential PET-MAD searched, at 0 K with static nuclei. One-shot HSE06 is HSE06's energy and levels on r²SCAN+rVV10's orbitals, without self-consistency. It hasn't been checked against measurements. A search with twice the effort, from another seed, found a lower form, by over 0.02 J/m², in 3 of 34 films with an ending or moved ions that keep their phase. The largest gain was 0.09 J/m², or 8% of their mean surface energy. The records give the forms so found, but a film with no such start may have missed as much."], "members": [{"member": "1 × (O added as a peroxide) on each face", "r²SCAN+rVV10": -0.064, "r²SCAN": 0.017, "PBEsol": -0.149, "LDA": -0.446, "one-shot HSE06": 0.063}, {"member": "4 × (O added as a peroxide) on each face", "note": "A film that we count as having left this phase is 0.03 J/m² lower in r²SCAN+rVV10. A triplet of the film was tried, and didn't converge.", "r²SCAN+rVV10": 0.467, "r²SCAN": 0.555, "PBEsol": 0.377, "LDA": 0.089, "one-shot HSE06": 0.667}], "agreement": {"margin": 0.03, "all methods": {"on_each_member's_sign": {"agree": 1, "disagree": 1}, "on_each_pair's_order": {"agree": 1, "disagree": 0}}, "r²SCAN against r²SCAN+rVV10": {"on_each_member's_sign": {"agree": 1, "disagree": 0, "too_close_to_tell": 1}, "on_each_pair's_order": {"agree": 1, "disagree": 0}, "mean_difference": 0.0845, "mean_absolute_difference_as_percent_of_the_mean_size": 31.8, "mean_absolute_difference_in_changes_between_members_as_percent_of_their_mean_size": 1.3}, "PBEsol against r²SCAN+rVV10": {"on_each_member's_sign": {"agree": 2, "disagree": 0}, "on_each_pair's_order": {"agree": 1, "disagree": 0}, "mean_difference": -0.0875, "mean_absolute_difference_as_percent_of_the_mean_size": 33.0, "mean_absolute_difference_in_changes_between_members_as_percent_of_their_mean_size": 0.9}, "LDA against r²SCAN+rVV10": {"on_each_member's_sign": {"agree": 2, "disagree": 0}, "on_each_pair's_order": {"agree": 1, "disagree": 0}, "mean_difference": -0.38, "mean_absolute_difference_as_percent_of_the_mean_size": 143.1, "mean_absolute_difference_in_changes_between_members_as_percent_of_their_mean_size": 0.8}, "one-shot HSE06 against r²SCAN+rVV10": {"on_each_member's_sign": {"agree": 1, "disagree": 1}, "on_each_pair's_order": {"agree": 1, "disagree": 0}, "mean_difference": 0.164, "mean_absolute_difference_as_percent_of_the_mean_size": 61.6, "mean_absolute_difference_in_changes_between_members_as_percent_of_their_mean_size": 13.7}}}]}